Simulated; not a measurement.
{"formula": "HgBHS", "space_group": "R3m", "property": "relaxed structure and formation energy", "method": {"name": "r²SCAN+rVV10", "program": "dft", "known_error": "On layered crystals in our tests, it missed measured formation enthalpies by 0.08 eV per atom and volumes by 1.9% on average. Its competing phases and elements may have used any of our builds. Put on one zero, their energies agreed within 0.13 meV per atom in nine of ten, but about one magnetic run in fifty ended in another state."}, "notes": ["A learned potential took the relaxation's first steps, and DFT finished it. No distortion of lower symmetry was looked for, except any that an order of spins or orbitals brings, so the crystal may be unstable against one.", "The values with spin–orbit coupling rest on a further run, with no atom moved. All the others leave it out. The states at the Fermi level that it has with the coupling are averaged over about 0.1 eV.", "The hull is built from a list of measured and predicted phases of these elements, in the same method. Most of those were relaxed by a learned potential and then loosely by DFT, which in a few left the potential's cell as it was.", "The formation energy leaves out zero-point energy, which matters with so much hydrogen.", "Our list of phases has no other structure of this formula, so none was compared."], "caution": "Some of these results are doubtful; see the notes after them.", "structure": {"cell": {"a": 3.079, "c": 23.157}, "sites": [["Hg", "3a", 0, 0, 0], ["B", "3a", 0, 0, 0.4923], ["H", "3a", 0, 0, 0.4406], ["S", "3a", 0, 0, 0.1932]], "relaxed_in": "r²SCAN+rVV10", "before_relaxation": {"source": "a calculated one from the Open Quantum Materials Database", "space_group": "R3m", "cell": {"a": 3.09, "c": 25.508}, "sites": [["Hg", "3a", 0, 0, 0], ["B", "3a", 0, 0, 0.4927], ["H", "3a", 0, 0, 0.4458], ["S", "3a", 0, 0, 0.1905]]}}, "values": {"formation_energy_eV_per_atom": -0.24, "energy_above_hull_meV_per_atom": 74, "cohesive_energy_eV_per_atom": 3.35, "band_gap_eV": 0.06, "gap_is_direct": false, "least_direct_gap_eV": 0.57, "density_g_per_cm3": 6.41, "volume_Å3_per_atom": 15.84, "magnetic_order": "none", "formation_energy_with_spin_orbit_eV_per_atom": -0.232, "band_gap_with_spin_orbit_eV": 0.0, "states_at_fermi_level_with_spin_orbit_per_eV_per_atom": 0.02, "dimensions_of_bonding": 2, "is_polar": true, "nearest_neighbours_Å": {"B–H": 1.2, "B–S": 1.95, "Hg–H": 3.05}, "neighbours": {"Hg": "3 H at 3.05 Å and 6 Hg at 3.08 Å", "B": "1 H at 1.20 Å and 3 S at 1.95 Å", "H": "1 B at 1.20 Å and 3 Hg at 3.05 Å", "S": "3 B at 1.95 Å"}, "lowest_mixture_of_other_formulas": [{"formula": "BHS", "space_group": "Pnnm", "share_of_atoms": 0.75, "formation_energy_eV_per_atom": -0.419, "structure_is_from": "our own calculations"}, {"formula": "Hg", "share_of_atoms": 0.25}], "energy_above_that_mixture_meV_per_atom": 74}, "notes_on_the_results": {"notes": ["With a gap as narrow as this crystal's, r²SCAN+rVV10 can put the wrong valley lowest, as it does in Ge.", "Through its 3 H, Hg shares corners with 6 Hg (Hg–H–Hg 61°) and 3 B. Through its 1 H and 3 S, B shares corners with 3 Hg and 6 B (B–S–B 105°).", "The strongest bonds, judged by their lengths, form layers, and the shortest contact between those is Hg–H at 3.05 Å. Between atoms other than H it is Hg–S at 3.70 Å.", "The formation energy is relative to solid Hg, α-rhombohedral B, H₂ molecules and orthorhombic S₈.", "No moments survive from a start with parallel spins.", "The band gap is indirect, from a point near k = (0.33, 0.33, 0.1) to the zone-boundary point k = (0, 0.5, 1). The least direct gap lies at the zone-boundary point k = (0.5, 0, 0.5). Here k is in the reciprocal axes of the conventional cell.", "With spin–orbit coupling it has no gap, as the valence and conduction bands overlap by at least 0.11 eV.", "In r²SCAN+rVV10, a gap as narrow as this crystal's is often half the real one, or less."]}, "run_times": {"relaxation_and_ground_state": ["The learned potential PET-MAD, first guess at the structure, which DFT may not use (4 atoms): 8 s on 4 vCPUs (Intel Xeon).", "r²SCAN+rVV10 single point, 3 runs (4 atoms): from 5 s (169 k-points, spin-polarised) to 6 s (256 k-points) on 4 vCPUs, summing to 16 s.", "r²SCAN+rVV10 relaxation, 2 runs (4 atoms): 7 s (722 k-points, 5 steps) and 8 s (338 k-points, 7 steps) on 4 vCPUs (AMD EPYC).", "r²SCAN+rVV10 single point with band energies, 6 runs (4 atoms, 432 k-points): from 4 s (bands at 15 k-points) to 10 s (bands at 210 k-points) on 4 vCPUs, summing to 40 s.", "r²SCAN+rVV10+SOC single point with band energies (4 atoms, 256 k-points, bands at 9 k-points): 10 s on 4 vCPUs (Intel Xeon).", "r²SCAN+rVV10+SOC single point with density of states (4 atoms, 2,700 k-points): 23 s on 16 vCPUs (Intel Xeon).", "Together these used 12 vCPU-minutes."]}}